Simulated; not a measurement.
{"material": "amorphous AlSmO₃ on 4H-SiC", "family": "amorphous insulators on GaN and silicon carbide", "design": {"channel": "4H-SiC", "host": "Al", "guest": "Sm", "share": 0.5, "nitrogen": 0}, "what": "one cell of amorphous AlSmO₃", "formula": "Al21Sm21O63", "method": "Quenched from the melt with the learned potential PET-MAD, which also gave the vibrations, and relaxed with its cell in r²SCAN (our DFT code). The gap with vibrations is from one snapshot, so its difference from the gap at rest is noisy. A gap is at Γ. It passes over one filled level for every 20 anions, and up to as many empty ones that are spread over fewer than ten atoms. The optical permittivity is from r²SCAN in VASP.", "check_against_measurements": {"summary": "Barriers for holes were compared with 18 photoemission values from three groups, mostly of simple oxides on GaN. A change of insulator within one group's values was 0.63 eV off, against 1.03 eV for predicting no change, but among the metal oxides alone it was hardly better than predicting no change. Barriers for electrons failed the same check (1.6 eV off, no better than no change), and oxynitrides, the interface's own dipole and the other properties are unchecked.", "properties": {"barrier for holes": {"bar": "missed, with an error in a change of 0.63 eV, where 0.5 was allowed and predicting no change gives 1.03", "least_change_taken_as_resolved": "0.65 eV"}}, "failed": {"barrier for electrons": "an error in a change of 1.63 eV, against a bar of 0.50 and 1.60 for predicting no change"}}, "known_limit": "Against 12 measured cases on GaN and SiC, ten of this method's conduction edges were within about 0.8 eV, as often high as low. MgO's was about 3 eV too low, and that of an oxide of Al and Ti 1.5 eV too high. So a change in the barrier for electrons between insulators was no better than predicting none. Where our DFT code holds a lanthanide's 4f shell in the core, it uses pslibrary's PAW files with an added f projector. That projector was set by agreement with VASP, so a repeat in VASP isn't wholly independent.", "caveats": ["The learned potential treated Sm as Y. DFT has Sm with its 4f shell in the core, so the edges leave out any 4f levels.", "By our own rule, a cell is partly crystallised if its cations' strongest Bragg peak is over half a perfect crystal's. Glassy ones have 0.15 to 0.4 of it, and some lie between.", "The hybrid's gaps of these glasses can miss those of real films by about 2 eV either way. Silica's is 9.9 eV against a measured 8.9 (Afanas'ev and Stesmans, 2000), and MgO's barriers on GaN are 2.3 eV for holes and 0.1 for electrons, against a measured 1.2 and 2.8 (Supardan and colleagues, 2019)."], "quench_ps": 13.8, "partly_crystallised": false, "density_g_cm3": 5.202, "optical_permittivity_zz": 3.295, "gap_ev": {"r2scan": 4.07, "hse06": 5.062, "dielectric_dependent_pbe0": 6.285, "dielectric_dependent_pbe0_with_vibrations": 6.122}, "cations": {"Al": {"anions_around": 4.143, "median_bond_angstrom": 1.768}, "Sm": {"anions_around": 6.571, "median_bond_angstrom": 2.372}}, "largest_force_left_ev_angstrom": 0.025, "structure_from_learned_potential": {"lattice_angstrom": [[11.308, 0.0, 0.0], [0.0, 11.308, 0.0], [0.0, 0.0, 11.308]], "sites_fractional": [["Al", 0.9891, 0.2504, 0.541], ["O", 0.6646, 0.6318, 0.0887], ["Al", 0.235, 0.5021, 0.3277], ["Sm", 0.5998, 0.7106, 0.9031], ["Al", 0.2907, 0.6747, 0.9879], ["Sm", 0.5065, 0.2652, 0.051], ["O", 0.6919, 0.4165, 0.6044], ["Sm", 0.1801, 0.1938, 0.8918], ["Sm", 0.9233, 0.9621, 0.6459], ["O", 0.111, 0.3412, 0.5388], ["Sm", 0.1309, 0.0091, 0.4098], ["O", 0.2746, 0.134, 0.4061], ["O", 0.5608, 0.5238, 0.8321], ["O", 0.8193, 0.0623, 0.327], ["O", 0.0117, 0.5656, 0.8673], ["O", 0.0149, 0.1001, 0.5388], ["O", 0.9057, 0.2878, 0.1904], ["Al", 0.5768, 0.0354, 0.5749], ["O", 0.0709, 0.9305, 0.9981], ["O", 0.7837, 0.5346, 0.8976], ["Sm", 0.979, 0.6706, 0.5015], ["Al", 0.1367, 0.0203, 0.1068], ["O", 0.5334, 0.1317, 0.1846], ["Al", 0.6974, 0.8388, 0.6563], ["Al", 0.134, 0.8844, 0.8644], ["O", 0.5275, 0.3111, 0.8545], ["Sm", 0.7472, 0.2336, 0.3061], ["O", 0.5527, 0.893, 0.6418], ["O", 0.8451, 0.5422, 0.4176], ["O", 0.902, 0.08, 0.7993], ["O", 0.6928, 0.7189, 0.2887], ["O", 0.2646, 0.5213, 0.9717], ["Sm", 0.8691, 0.679, 0.7694], ["O", 0.4596, 0.3724, 0.6024], ["Al", 0.2501, 0.6902, 0.7156], ["O", 0.6676, 0.6894, 0.7067], ["Sm", 0.244, 0.7357, 0.4558], ["Sm", 0.2941, 0.263, 0.5526], ["Al", 0.7053, 0.5823, 0.3622], ["O", 0.8494, 0.859, 0.2157], ["O", 0.3164, 0.2962, 0.9952], ["O", 0.3604, 0.5837, 0.7151], ["Al", 0.6204, 0.1941, 0.8135], ["Al", 0.2823, 0.4199, 0.0903], ["O", 0.2887, 0.995, 0.1266], ["Al", 0.9115, 0.5772, 0.984], ["O", 0.4791, 0.8686, 0.8844], ["O", 0.5817, 0.1075, 0.9321], ["Al", 0.7634, 0.7576, 0.1295], ["O", 0.8273, 0.7823, 0.5597], ["O", 0.4635, 0.8547, 0.2027], ["O", 0.227, 0.3227, 0.7535], ["O", 0.7463, 0.2853, 0.8368], ["Sm", 0.485, 0.4195, 0.3582], ["Sm", 0.9805, 0.442, 0.2794], ["O", 0.8723, 0.7291, 0.0015], ["O", 0.8799, 0.317, 0.4439], ["O", 0.0535, 0.0034, 0.2372], ["Sm", 0.3781, 0.4288, 0.8295], ["Sm", 0.7345, 0.8964, 0.3905], ["Sm", 0.488, 0.6625, 0.1921], ["O", 0.1114, 0.1681, 0.0727], ["O", 0.0732, 0.8392, 0.4851], ["O", 0.2784, 0.887, 0.3439], ["Sm", 0.871, 0.9296, 0.9405], ["Al", 0.9617, 0.2135, 0.0648], ["O", 0.2308, 0.7548, 0.8612], ["O", 0.5743, 0.9984, 0.4197], ["O", 0.1347, 0.6283, 0.6309], ["O", 0.7407, 0.9811, 0.5738], ["O", 0.0086, 0.8426, 0.7812], ["Al", 0.8869, 0.2333, 0.8052], ["O", 0.217, 0.013, 0.8217], ["Al", 0.835, 0.4329, 0.5524], ["Al", 0.3061, 0.8555, 0.1927], ["O", 0.3486, 0.6117, 0.3324], ["Al", 0.5942, 0.2977, 0.5779], ["O", 0.2498, 0.7342, 0.1237], ["Al", 0.9011, 0.0027, 0.2099], ["O", 0.8834, 0.521, 0.1276], ["O", 0.4443, 0.6681, 0.0092], ["O", 0.9866, 0.2753, 0.9188], ["Sm", 0.5272, 0.9634, 0.0406], ["O", 0.6282, 0.1688, 0.6597], ["O", 0.4235, 0.4288, 0.1665], ["Sm", 0.4227, 0.0463, 0.3216], ["O", 0.1696, 0.4381, 0.1986], ["O", 0.9239, 0.3088, 0.6725], ["O", 0.307, 0.3902, 0.4057], ["O", 0.1074, 0.5794, 0.3795], ["Sm", 0.3866, 0.9415, 0.731], ["O", 0.6819, 0.4558, 0.2658], ["O", 0.8772, 0.0796, 0.0756], ["Al", 0.6703, 0.4211, 0.8822], ["O", 0.4222, 0.0893, 0.6056], ["O", 0.3022, 0.8046, 0.6246], ["Al", 0.7259, 0.492, 0.1194], ["O", 0.6626, 0.3802, 0.0378], ["O", 0.9127, 0.5402, 0.6353], ["O", 0.778, 0.8622, 0.7877], ["Sm", 0.0746, 0.4546, 0.7151], ["O", 0.6859, 0.8609, 0.0372], ["O", 0.5732, 0.5738, 0.4415], ["Sm", 0.5447, 0.5615, 0.6365], ["O", 0.5949, 0.2684, 0.4239]]}, "structure_after_r2scan": {"lattice_angstrom": [[11.185, -0.116, 0.096], [-0.116, 11.492, -0.164], [0.096, -0.164, 11.756]], "sites_fractional": [["Al", 0.9836, 0.2665, 0.5647], ["O", 0.6742, 0.6388, 0.0974], ["Al", 0.2402, 0.5118, 0.3351], ["Sm", 0.6171, 0.6999, 0.8774], ["Al", 0.2962, 0.6905, 0.9874], ["Sm", 0.4979, 0.2668, 0.0612], ["O", 0.6786, 0.4109, 0.6309], ["Sm", 0.1695, 0.1816, 0.9021], ["Sm", 0.9248, 0.9866, 0.6246], ["O", 0.1017, 0.365, 0.5414], ["Sm", 0.1106, 0.0223, 0.385], ["O", 0.2653, 0.1484, 0.3916], ["O", 0.5446, 0.5196, 0.8239], ["O", 0.8919, 0.0172, 0.3411], ["O", 0.0163, 0.5502, 0.8772], ["O", 0.0419, 0.127, 0.5443], ["O", 0.9086, 0.2677, 0.2178], ["Al", 0.6108, 0.0664, 0.5427], ["O", 0.0894, 0.9736, 0.9642], ["O", 0.773, 0.5385, 0.889], ["Sm", 0.9729, 0.6745, 0.5027], ["Al", 0.1484, 0.0166, 0.0962], ["O", 0.5197, 0.1989, 0.2338], ["Al", 0.6979, 0.8151, 0.6552], ["Al", 0.1541, 0.9022, 0.8457], ["O", 0.5226, 0.305, 0.8631], ["Sm", 0.7702, 0.1766, 0.3673], ["O", 0.611, 0.9153, 0.5903], ["O", 0.8243, 0.5457, 0.4264], ["O", 0.8695, 0.0809, 0.792], ["O", 0.6402, 0.7066, 0.3297], ["O", 0.2791, 0.5376, 0.9868], ["Sm", 0.9234, 0.6888, 0.7754], ["O", 0.4381, 0.3511, 0.6341], ["Al", 0.2421, 0.6935, 0.7196], ["O", 0.6273, 0.6845, 0.6769], ["Sm", 0.2462, 0.7566, 0.4502], ["Sm", 0.2707, 0.2664, 0.5448], ["Al", 0.6807, 0.5696, 0.3703], ["O", 0.8352, 0.8273, 0.2125], ["O", 0.3006, 0.3073, 0.0034], ["O", 0.2982, 0.5539, 0.7188], ["Al", 0.6152, 0.1872, 0.8311], ["Al", 0.2779, 0.4345, 0.0969], ["O", 0.3024, 0.9916, 0.1024], ["Al", 0.9012, 0.5647, 0.9766], ["O", 0.5158, 0.871, 0.8313], ["O", 0.5781, 0.1066, 0.9511], ["Al", 0.7738, 0.759, 0.0925], ["O", 0.8254, 0.8077, 0.5578], ["O", 0.466, 0.866, 0.2028], ["O", 0.2102, 0.3047, 0.763], ["O", 0.7403, 0.2857, 0.8426], ["Sm", 0.4928, 0.3675, 0.3408], ["Sm", 0.9691, 0.4416, 0.276], ["O", 0.8868, 0.7227, 0.9873], ["O", 0.8704, 0.3245, 0.4779], ["O", 0.074, 0.9439, 0.2038], ["Sm", 0.3641, 0.4148, 0.8385], ["Sm", 0.7342, 0.8709, 0.3911], ["Sm", 0.4847, 0.6678, 0.193], ["O", 0.1142, 0.1632, 0.1016], ["O", 0.0713, 0.8573, 0.4859], ["O", 0.2753, 0.9035, 0.335], ["Sm", 0.8713, 0.9446, 0.9216], ["Al", 0.9597, 0.191, 0.0942], ["O", 0.2318, 0.7633, 0.8605], ["O", 0.6274, 0.0238, 0.3811], ["O", 0.1013, 0.6665, 0.6574], ["O", 0.7763, 0.0807, 0.5386], ["O", 0.018, 0.8715, 0.7759], ["Al", 0.8825, 0.2312, 0.8234], ["O", 0.2507, 0.0137, 0.7966], ["Al", 0.8084, 0.4493, 0.5549], ["Al", 0.3071, 0.8674, 0.1901], ["O", 0.3418, 0.6322, 0.3314], ["Al", 0.5798, 0.2911, 0.6114], ["O", 0.2531, 0.7449, 0.1208], ["Al", 0.9184, 0.9574, 0.2054], ["O", 0.8786, 0.5061, 0.1136], ["O", 0.4526, 0.7196, 0.9985], ["O", 0.9688, 0.2379, 0.9491], ["Sm", 0.509, 0.9331, 0.0108], ["O", 0.5931, 0.1546, 0.6856], ["O", 0.417, 0.4416, 0.1694], ["Sm", 0.4334, 0.0516, 0.3387], ["O", 0.1683, 0.4493, 0.2089], ["O", 0.9516, 0.2986, 0.709], ["O", 0.3124, 0.4081, 0.4148], ["O", 0.1105, 0.5873, 0.3913], ["Sm", 0.4191, 0.9451, 0.6908], ["O", 0.6746, 0.4616, 0.2595], ["O", 0.8828, 0.0521, 0.0964], ["Al", 0.6579, 0.4215, 0.8763], ["O", 0.443, 0.0562, 0.5341], ["O", 0.3307, 0.7758, 0.6248], ["Al", 0.7174, 0.494, 0.121], ["O", 0.6452, 0.399, 0.0291], ["O", 0.9057, 0.5407, 0.6354], ["O", 0.7754, 0.8294, 0.7843], ["Sm", 0.0893, 0.4593, 0.7145], ["O", 0.6954, 0.861, 0.0167], ["O", 0.5665, 0.5146, 0.4534], ["Sm", 0.499, 0.5484, 0.6273], ["O", 0.5964, 0.2356, 0.4709]]}, "run_times": ["r²SCAN and HSE06 on the channel's crystal in our DFT code (8 atoms): 8 s on 16 vCPUs (Intel Xeon).", "melt, quench and vibrations of the glass with PET-MAD, 6 runs (105 atoms): 2,243 to 2,611 s each on 4 vCPUs (AMD EPYC).", "r²SCAN relaxation of the glass in our DFT code, 6 runs (105 atoms): 200 to 678 s each on 16 vCPUs (AMD EPYC, Intel Xeon).", "levels of the glass in our DFT code, once with HSE06 and twice with dielectric-dependent PBE0, 6 runs (105 atoms): 163 to 250 s each on 16 vCPUs (AMD EPYC).", "melt and quench of the insulator on the channel with PET-MAD, 10 runs (280 atoms): 1,163 to 2,334 s each on 16 vCPUs (AMD EPYC).", "r²SCAN relaxation of the stack in our DFT code, 10 runs (376 atoms): 213 to 348 s each on 16 vCPUs (AMD EPYC)."]}